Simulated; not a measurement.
{"formula": "K2CuF4", "space_group": "I4/mmm", "property": "relaxed structure and formation energy", "method": {"name": "r²SCAN", "program": "dft", "known_error": "On oxides and halides in our tests, it missed measured formation enthalpies by 0.07 eV per atom and volumes by 1% on average. Its competing phases and elements may have used any of our builds. Put on one zero, their energies agreed within 0.13 meV per atom in nine of ten, but about one magnetic run in fifty ended in another state."}, "notes": ["A learned potential took the relaxation's first steps, and DFT finished it. No distortion of lower symmetry was looked for, except any that an order of spins or orbitals brings, so the crystal may be unstable against one.", "The hull is built from a list of measured and predicted phases of these elements, in the same method. Most of those were relaxed by a learned potential and then loosely by DFT, which in a few left the potential's cell as it was.", "In our tests the cohesive energies of 22 transition metals missed by 0.4 eV per atom on average, and a compound carries its elements' errors in proportion.", "The states at the Fermi level are averaged over about 0.1 eV.", "A label such as F1 counts that element's sites, in the structure's order.", "The formation energy is relative to bcc K, fcc Cu and F₂ molecules.", "A real form can lie above another if it is made at high pressure or temperature. DFT can also misrank two forms, as r²SCAN puts rutile above anatase, and hcp Co above bcc.", "Without a U, r²SCAN can turn an insulating oxide or halide with moments into a metal.", "r²SCAN can give a metal moments that are too large, or that the real one lacks, and can choose the wrong order."], "caution": "Some of these results are doubtful; see the notes after them.", "structure": {"cell": {"a": 4.106, "c": 12.661}, "sites": [["K", "4e", 0, 0, 0.3587], ["Cu", "2a", 0, 0, 0], ["F", "4c", 0, 0.5, 0], ["F", "4e", 0, 0, 0.152]], "relaxed_in": "r²SCAN", "before_relaxation": {"source": "a calculated one from the Materials Project", "space_group": "I4/mmm", "cell": {"a": 4.086, "c": 12.673}, "sites": [["K", "4e", 0, 0, 0.3579], ["Cu", "2a", 0, 0, 0], ["F", "4c", 0, 0.5, 0], ["F", "4e", 0, 0, 0.1527]]}}, "values": {"formation_energy_eV_per_atom": -2.544, "energy_above_hull_meV_per_atom": 16, "cohesive_energy_eV_per_atom": 3.85, "band_gap_eV": 0.0, "states_at_fermi_level_per_eV_per_atom": 0.12, "unenhanced_sommerfeld_coefficient_mJ_per_K2_per_mol_of_atoms": 0.29, "density_g_per_cm3": 3.39, "volume_Å3_per_atom": 15.25, "magnetic_order": "ferromagnetic", "kind_of_order_is_decided_in_this_method": false, "net_moment_μB_per_formula_unit": 1.0, "dimensions_of_bonding": 3, "is_polar": false, "nearest_neighbours_Å": {"Cu–F": 1.92, "K–F": 2.62}, "neighbours": {"K": "9 F (1 at 2.62, 4 at 2.72 and 4 at 2.91 Å)", "Cu": "6 F (2 at 1.92 and 4 at 2.05 Å) [CuF₆ octahedron]", "F1": "2 Cu at 2.05 Å (180° apart) and 4 K at 2.72 Å", "F2": "1 Cu at 1.92 Å and 5 K (1 at 2.62 and 4 at 2.91 Å)"}, "shortest_distances_of_other_pairs_Å": {"K–Cu": 3.41, "K–K": 3.58}, "lowest_mixture_of_other_formulas": [{"formula": "K3Cu2F7", "space_group": "Ccce", "share_of_atoms": 0.857, "formation_energy_eV_per_atom": -2.49, "structure_is_by_analogy": true}, {"formula": "KF", "space_group": "Fm-3m", "share_of_atoms": 0.143, "formation_energy_eV_per_atom": -2.929, "structure_is_from": "the Materials Project"}], "energy_above_that_mixture_meV_per_atom": 9}, "measured": ["Measured at an unlisted temperature, in space group Cmce: a = 12.734 Å, b = 5.904 Å and c = 5.904 Å (Physica B and C (Netherland) 121, 343, 1983; COD 1535261). The relaxed volume is 3.8% smaller. The relaxed crystal is more symmetric than the measured one: its cell's shape differs by strains of up to 0.7%, and its atoms are displaced by up to 0.15 Å. The measured crystal has twice as many atoms in its primitive cell.", "The measured magnetic order is ferromagnetic, at low temperature, for the crystal whose published structure has space group Cmce (quoted by McLain et al., arXiv:cond-mat/0509194, 2005).", "The measured Curie temperature is 6.25 K, for the crystal whose published structure has space group Cmce (quoted by Suzuki and Ikeda, Journal of the Physical Society of Japan, 1981).", "A real order can be non-collinear, or repeat over a longer distance than any of the few arrangements that are calculated.", "Measured: density 3.29 g/cm³.", "Measured: volume 15.64 Å³/atom (diffraction)."], "notes_on_the_results": {"notes": ["Through its 6 F, Cu shares corners with 4 Cu (Cu–F–Cu 180°). That count leaves out K.", "The crystal lies 16 meV per atom above another structure of this formula, a measured one (COD 1535261) in space group Cmce. That structure has a formation energy of −2.559 eV per atom and 15.4 Å³ per atom, and is listed with 14 atoms in its primitive cell. On its own mesh of k-points, that structure's gap is 1.4 eV in r²SCAN (a full calculation may find another magnetic order, and a gap that differs by about 1 eV).", "The relaxed crystal is itself among the listed phases, one from the Materials Project, and the Materials Project or the COD lists a sample in its space group.", "The magnetic order is undecided, since the lowest states are too close to rank with confidence.", "The Cu ions lie on a symmetry axis and, by a rough count from the net moment, may have their d level partly filled, and no run started from a Jahn–Teller distortion that alternates from ion to ion. So r²SCAN could have missed a gap that needs such a distortion, or an order of the orbitals or charges.", "It has no gap, as the valence and conduction bands overlap, by at least 0.52 eV."]}, "run_times": {"relaxation_and_ground_state": ["The learned potential PET-MAD, first guess at the structure, which DFT may not use (7 atoms): 14 s on 4 vCPUs (AMD EPYC).", "r²SCAN single point, 9 runs: from 6 s (7 atoms, 100 k-points, spin-polarised) to 16 s (7 atoms, 800 k-points, spin-polarised) on 4 vCPUs (AMD EPYC), summing to 86 s.", "r²SCAN single point, 5 runs (spin-polarised): from 9 s to 20 s (both of those: 14 atoms, 400 k-points) on 16 vCPUs (AMD EPYC), summing to 66 s.", "r²SCAN relaxation, 2 runs (spin-polarised): 13 s (7 atoms, 400 k-points, 7 steps) and 16 s (14 atoms, 108 k-points, 6 steps) on 16 vCPUs (AMD EPYC).", "r²SCAN single point with band energies, 2 runs (7 atoms, 800 k-points, spin-polarised): 11 s (bands at 184 k-points) and 15 s (bands at 625 k-points) on 16 vCPUs (AMD EPYC).", "r²SCAN single point with band energies, 3 runs (7 atoms, 800 k-points, spin-polarised): from 16 s (bands at 7 k-points) to 21 s (bands at 10 k-points) on 4 vCPUs (AMD EPYC), summing to 55 s.", "Together these used 43 vCPU-minutes."]}}